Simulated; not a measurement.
{"material": "amorphous SiO₂/largely crystalline HfO₂ with an oxide layer of 75% In and 25% Ta", "family": "dipole layers between amorphous silica and largely crystalline hafnia", "design": {"dopant": "Ta", "codopant": "In", "share": 75}, "added_cations_1e14_per_cm2": {"In": 5.44, "Ta": 1.81}, "method": "Learned potentials made this structure. NEP89 quenched the two films, and PET-MAD relaxed them, and then, with every mass set to 25 u, melted the middle of the stack at 5000 K, held it at 3200 K for 4.5 ps, cooled it to 1400 K in 9 ps and then to 100 K, and relaxed it. r²SCAN at 500 eV (PAW, Γ point, dipole correction) then relaxed it for up to 12 steps, towards 0.12 eV/Å. Atoms tagged 0 stayed where the potentials put them, and those tagged 2 moved as one body. The undoped stacks' and crystalline oxides' values were calculated beforehand in the DFT code, with the same PAW files. A threshold shift is the vacuum step of a blank, which is the same stack with a layer of HfO₂, less this stack's.", "check_against_measurements": "This method missed its check: for six elements, differences between mean shifts were 0.32 V off, where 0.25 was allowed and predicting no change gives 0.44. That supports a large change's direction, and not its size. The other quantities are unchecked. No measured shift was compared for In.", "limits": "There is no silicon channel, gate metal or fixed charge, and the layer was put at the interface by hand. The potentials have no explicit long-range electrostatics. PET-MAD's energies favour large dipoles more than r²SCAN's do, so it probably exaggerates differences between layers. The slab's free faces can set its gap. The melt's height is fixed by an assumed volume for each oxide, which the added thickness mostly repeats.", "note": "This is one small glass. Its step scatters from glass to glass by 0.6 to 1.2 V, depending on the layer, so only the mean of many is a prediction. A state's shares are as the DFT code divides it among the atoms, and another division would give other shares.", "zero_of_the_shifts": "The blank only adds HfO₂ to HfO₂, which should shift nothing, yet its vacuum step lies 0.26 ± 0.05 V from that of the stack with no layer, for an unknown cause. So the zero of these shifts is unsure by about that much, and those from the blank were mostly more negative than the measured ones. This layer's mean shift is negative from the blank and positive from the stack with no layer, so the calculation doesn't show which way it moves a threshold.", "threshold_shift_of_all_cells_V": {"mean": -0.159, "standard_error": 0.066, "cells": 127, "mean_from_the_stack_with_no_layer": 0.106}, "r2SCAN": {"vacuum_step_hafnia_less_silica_eV": -1.467, "slab_gap_eV": 3.041, "highest_filled_state_shares": {"O": 0.95, "Si": 0.0, "Hf": 0.04, "In": 0.0, "Ta": 0.0}, "lowest_empty_state_shares": {"O": 0.52, "Si": 0.03, "Hf": 0.05, "In": 0.4, "Ta": 0.01}, "threshold_shift_V": -0.118, "largest_force_left_eV_per_angstrom": 0.09, "dopants": {"In": {"effective_coordination_number": 4.75, "oxygen_bond_angstrom": 2.135, "share_of_its_oxygens_on_Si": 0.32, "share_of_its_oxygens_on_Hf": 0.68}, "Ta": {"effective_coordination_number": 4.78, "oxygen_bond_angstrom": 1.928, "share_of_its_oxygens_on_Si": 0.4, "share_of_its_oxygens_on_Hf": 0.6}}, "Si_O_Si_bridges": 42, "oxygens_on_one_Si": 12, "O_O_bonds": 0}, "structure_from_the_learned_potentials": {"cell_angstrom": [10.5, 10.5, 29.0], "elements": "O O Si O O O O Si O O O Si O O O Si O Si Si O O O O O O O Si O Si Si O O O Si O O Si O Si O Si O O O O Si O O Si O Si O O O O Si O O Si O O Si Si O O Si Si O Si Si O O O Hf O Hf O Hf Hf Hf Hf Hf O O O O O Hf O O O O O O O Hf O Hf O Hf O Hf O O Hf O Hf O Hf O O O Hf O O O O Hf O O O O O Hf O Hf Hf O O O Hf O Hf O O O O Hf O Hf O O O O O O O O O O O O O O O In Ta O Ta In O O In In In In", "tags": "0111011001111001111101001101100101010000011001100000110001111011000011011112221212222212111212112221222111221211112221221212112112111111222221211111111111111111111111", "positions_angstrom": [[8.967, 6.445, 8.159], [3.218, 1.149, 11.089], [1.23, 3.2, 11.954], [5.033, 6.944, 9.542], [9.405, 0.626, 8.045], [7.508, 8.772, 16.902], [9.192, 4.883, 10.24], [9.169, 3.607, 6.29], [5.308, 5.463, 5.331], [5.544, 2.679, 10.653], [9.148, 1.796, 13.418], [9.944, 0.752, 12.464], [5.713, 7.951, 11.838], [7.286, 8.563, 7.923], [1.901, 3.538, 7.572], [8.798, 2.132, 14.941], [9.223, 0.371, 11.019], [2.035, 4.331, 9.004], [9.858, 10.47, 9.508], [2.951, 9.474, 9.707], [4.008, 9.13, 7.412], [3.618, 4.74, 9.166], [6.119, 5.39, 7.764], [0.86, 5.498, 8.832], [5.65, 0.09, 11.195], [5.489, 4.87, 14.942], [3.455, 10.267, 8.407], [1.753, 6.606, 17.911], [5.599, 9.48, 12.359], [6.698, 5.622, 6.212], [3.082, 10.198, 5.25], [0.888, 0.368, 9.773], [2.336, 0.606, 7.583], [2.131, 10.425, 10.751], [7.866, 4.524, 5.865], [0.802, 1.626, 12.129], [9.377, 0.523, 6.418], [7.292, 7.122, 5.856], [1.704, 3.716, 5.969], [3.676, 7.601, 5.116], [1.979, 0.696, 5.989], [1.624, 9.506, 11.941], [6.952, 9.767, 13.258], [3.804, 6.419, 7.296], [4.608, 0.813, 8.93], [6.106, 3.784, 11.744], [5.167, 3.368, 13.038], [8.884, 2.026, 5.966], [8.414, 7.812, 8.833], [9.402, 3.874, 7.875], [4.685, 5.792, 8.487], [0.396, 0.261, 5.841], [1.679, 3.538, 10.407], [2.386, 3.505, 13.103], [2.661, 4.949, 5.407], [9.754, 5.168, 8.78], [0.123, 4.007, 5.608], [10.43, 4.087, 12.352], [6.869, 4.338, 15.624], [3.754, 2.813, 15.913], [7.588, 7.296, 10.161], [7.172, 8.71, 6.289], [9.03, 4.759, 11.84], [8.86, 6.201, 12.54], [8.358, 9.813, 5.92], [4.127, 9.036, 5.795], [3.829, 6.07, 5.713], [2.122, 2.226, 5.413], [6.123, 6.872, 10.728], [4.762, 1.244, 10.491], [5.762, 9.239, 5.623], [9.558, 8.861, 9.322], [6.559, 3.261, 16.794], [6.711, 8.35, 18.659], [0.439, 1.634, 19.346], [3.778, 9.395, 22.349], [0.277, 5.514, 23.829], [2.026, 1.558, 23.452], [1.704, 5.366, 19.581], [7.274, 4.151, 22.359], [6.637, 4.474, 18.564], [2.027, 6.811, 23.457], [9.017, 5.561, 21.877], [7.279, 7.959, 23.884], [9.014, 0.31, 21.866], [0.276, 7.956, 23.88], [3.774, 9.951, 20.305], [0.276, 4.148, 22.354], [8.373, 1.871, 18.51], [1.186, 7.429, 13.91], [9.89, 9.983, 17.866], [5.529, 8.28, 22.068], [7.51, 4.246, 20.309], [2.025, 5.56, 21.874], [3.078, 5.364, 15.209], [8.857, 6.998, 16.384], [7.274, 2.706, 23.881], [7.276, 9.397, 22.349], [9.023, 3.034, 22.065], [8.986, 5.813, 19.826], [9.026, 8.281, 22.065], [0.275, 9.396, 22.35], [7.271, 0.264, 23.823], [0.056, 4.285, 20.075], [4.707, 6.553, 16.185], [0.344, 9.524, 20.226], [9.022, 1.56, 23.451], [5.525, 3.034, 22.068], [1.932, 0.306, 19.754], [5.528, 5.563, 21.875], [5.47, 10.422, 15.953], [8.822, 4.594, 18.15], [10.14, 3.022, 18.129], [7.958, 0.807, 15.487], [3.778, 0.261, 23.822], [2.028, 3.031, 22.062], [0.277, 2.704, 23.874], [0.483, 8.25, 18.517], [5.524, 0.311, 21.864], [3.777, 7.955, 23.879], [0.225, 8.138, 16.394], [2.027, 8.281, 22.065], [9.052, 7.382, 18.388], [5.528, 6.81, 23.462], [7.492, 9.445, 20.185], [1.436, 6.566, 15.749], [5.524, 1.557, 23.452], [1.61, 3.885, 17.973], [3.385, 4.321, 19.959], [0.268, 0.263, 23.822], [5.048, 0.983, 19.933], [7.192, 5.73, 16.434], [3.615, 3.423, 18.09], [0.324, 6.835, 20.045], [2.132, 9.522, 18.216], [5.486, 2.783, 19.018], [7.273, 5.514, 23.839], [9.025, 6.811, 23.461], [3.773, 2.703, 23.881], [3.776, 4.147, 22.356], [2.023, 0.308, 21.869], [5.847, 10.457, 18.522], [3.776, 5.513, 23.831], [10.173, 5.675, 15.754], [4.961, 7.951, 17.689], [3.18, 7.84, 15.709], [5.789, 7.734, 14.96], [8.034, 3.583, 14.81], [10.009, 2.193, 16.087], [4.761, 5.079, 17.677], [7.717, 3.769, 12.034], [8.496, 8.141, 14.766], [10.115, 9.976, 13.512], [4.36, 9.623, 13.35], [5.911, 5.343, 11.288], [9.808, 7.877, 13.158], [6.779, 9.257, 15.077], [6.928, 6.434, 19.235], [3.815, 3.789, 14.36], [6.827, 1.221, 17.198], [2.093, 10.383, 15.435], [3.316, 1.567, 18.933], [3.671, 9.599, 16.785], [0.091, 10.333, 15.966], [2.449, 9.136, 13.774], [9.116, 0.304, 19.678]]}, "structure_after_r2SCAN": {"cell_angstrom": [10.5, 10.5, 29.0], "elements": "O O Si O O O O Si O O O Si O O O Si O Si Si O O O O O O O Si O Si Si O O O Si O O Si O Si O Si O O O O Si O O Si O Si O O O O Si O O Si O O Si Si O O Si Si O Si Si O O O Hf O Hf O Hf Hf Hf Hf Hf O O O O O Hf O O O O O O O Hf O Hf O Hf O Hf O O Hf O Hf O Hf O O O Hf O O O O Hf O O O O O Hf O Hf Hf O O O Hf O Hf O O O O Hf O Hf O O O O O O O O O O O O O O O In Ta O Ta In O O In In In In", "tags": "0111011001111001111101001101100101010000011001100000110001111011000011011112221212222212111212112221222111221211112221221212112112111111222221211111111111111111111111", "positions_angstrom": [[8.967, 6.445, 8.159], [3.193, 1.172, 11.069], [1.168, 3.214, 11.916], [5.024, 6.966, 9.514], [9.405, 0.626, 8.045], [7.353, 8.827, 16.806], [9.167, 4.885, 10.226], [9.169, 3.607, 6.29], [5.308, 5.463, 5.331], [5.509, 2.712, 10.612], [9.049, 1.829, 13.338], [9.884, 0.781, 12.43], [5.636, 7.966, 11.796], [7.286, 8.563, 7.923], [1.901, 3.538, 7.572], [8.668, 2.169, 14.852], [9.192, 0.366, 10.987], [2.03, 4.335, 8.997], [9.85, 10.466, 9.493], [2.937, 9.488, 9.71], [4.008, 9.13, 7.412], [3.611, 4.746, 9.17], [6.119, 5.39, 7.764], [0.86, 5.498, 8.832], [5.631, 0.125, 11.163], [5.378, 4.937, 14.834], [3.455, 10.267, 8.407], [1.599, 6.638, 17.81], [5.546, 9.499, 12.299], [6.698, 5.622, 6.212], [3.082, 10.198, 5.25], [0.871, 0.39, 9.757], [2.336, 0.606, 7.583], [2.106, 10.449, 10.735], [7.866, 4.524, 5.865], [0.745, 1.644, 12.103], [9.377, 0.523, 6.418], [7.292, 7.122, 5.856], [1.704, 3.716, 5.969], [3.676, 7.601, 5.116], [1.979, 0.696, 5.989], [1.572, 9.542, 11.92], [6.909, 9.765, 13.18], [3.804, 6.419, 7.296], [4.608, 0.813, 8.93], [6.064, 3.8, 11.716], [5.132, 3.355, 13.003], [8.884, 2.026, 5.966], [8.414, 7.812, 8.833], [9.402, 3.874, 7.875], [4.685, 5.792, 8.487], [0.396, 0.261, 5.841], [1.642, 3.533, 10.382], [2.33, 3.52, 13.044], [2.661, 4.949, 5.407], [9.754, 5.168, 8.78], [0.123, 4.007, 5.608], [10.379, 4.1, 12.336], [6.762, 4.397, 15.511], [3.65, 2.821, 15.842], [7.574, 7.316, 10.164], [7.172, 8.71, 6.289], [8.982, 4.772, 11.82], [8.791, 6.209, 12.517], [8.358, 9.813, 5.92], [4.127, 9.036, 5.795], [3.829, 6.07, 5.713], [2.122, 2.226, 5.413], [6.099, 6.888, 10.71], [4.736, 1.275, 10.474], [5.762, 9.239, 5.623], [9.565, 8.853, 9.318], [6.419, 3.318, 16.667], [6.543, 8.384, 18.549], [0.248, 1.681, 19.26], [3.574, 9.43, 22.23], [0.073, 5.549, 23.71], [1.822, 1.594, 23.334], [1.525, 5.395, 19.478], [7.07, 4.186, 22.24], [6.47, 4.505, 18.449], [1.823, 6.846, 23.338], [8.813, 5.596, 21.759], [7.075, 7.994, 23.765], [8.81, 0.346, 21.747], [0.072, 7.992, 23.761], [3.577, 9.995, 20.194], [0.072, 4.183, 22.236], [8.193, 1.912, 18.379], [1.072, 7.441, 13.821], [9.751, 10.023, 17.738], [5.325, 8.316, 21.95], [7.32, 4.275, 20.195], [1.821, 5.595, 21.755], [2.96, 5.376, 15.13], [8.725, 7.051, 16.276], [7.07, 2.741, 23.763], [7.072, 9.432, 22.23], [8.819, 3.07, 21.947], [8.803, 5.854, 19.713], [8.821, 8.316, 21.946], [0.071, 9.431, 22.232], [7.067, 0.299, 23.705], [-0.128, 4.318, 19.968], [4.562, 6.578, 16.094], [0.151, 9.556, 20.109], [8.818, 1.595, 23.333], [5.32, 3.069, 21.949], [1.739, 0.346, 19.64], [5.324, 5.598, 21.757], [5.306, 10.464, 15.859], [8.662, 4.633, 18.046], [9.966, 3.062, 18.036], [7.774, 0.883, 15.375], [3.574, 0.296, 23.703], [1.824, 3.066, 21.944], [0.072, 2.739, 23.756], [0.321, 8.279, 18.41], [5.319, 0.346, 21.745], [3.573, 7.991, 23.761], [0.092, 8.164, 16.288], [1.822, 8.316, 21.946], [8.883, 7.433, 18.281], [5.324, 6.845, 23.343], [7.303, 9.475, 20.075], [1.291, 6.566, 15.65], [5.32, 1.592, 23.333], [1.436, 3.919, 17.866], [3.208, 4.346, 19.855], [0.064, 0.298, 23.703], [4.855, 1.02, 19.82], [7.062, 5.78, 16.341], [3.441, 3.451, 17.982], [0.147, 6.863, 19.937], [1.96, 9.553, 18.117], [5.312, 2.8, 18.87], [7.069, 5.549, 23.721], [8.821, 6.846, 23.342], [3.569, 2.738, 23.763], [3.572, 4.183, 22.237], [1.819, 0.344, 21.75], [5.668, 10.49, 18.426], [3.572, 5.548, 23.712], [10.025, 5.707, 15.661], [4.792, 7.979, 17.605], [3.04, 7.866, 15.608], [5.655, 7.764, 14.887], [7.941, 3.642, 14.723], [9.883, 2.209, 15.992], [4.603, 5.11, 17.582], [7.672, 3.777, 11.988], [8.366, 8.194, 14.674], [10.052, 10.027, 13.505], [4.311, 9.656, 13.295], [5.868, 5.365, 11.279], [9.699, 7.932, 13.087], [6.622, 9.302, 14.996], [6.771, 6.468, 19.114], [3.744, 3.802, 14.297], [6.621, 1.281, 17.083], [1.989, 10.411, 15.359], [3.124, 1.602, 18.814], [3.523, 9.625, 16.721], [-0.019, 10.368, 15.843], [2.397, 9.127, 13.734], [8.926, 0.331, 19.535]]}, "run_times": ["melt and quench of 2 cells with the learned potential PET-MAD, 64 runs (166 atoms): 2,047 to 6,101 s each on 4 vCPUs (AMD EPYC, Intel Xeon).", "r²SCAN relaxation, 128 runs (166 atoms): 127 to 1,337 s each on 16 vCPUs (AMD EPYC, Intel Xeon).", "HSE06 single point, 4 runs (166 atoms): 655 to 1,292 s each on 16 vCPUs (AMD EPYC, Intel Xeon)."]}